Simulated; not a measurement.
{"formula": "C34H22N4O8", "space_group": "P-1", "property": "Bader charges", "method": {"name": "r²SCAN+rVV10, with Bader's analysis of the density", "program": "our DFT code", "known_error": "In our tests on over 100 crystals, our DFT code's and VASP's mean charges of an element differed by 0.01 e in the median, and by about 0.3 e at most, in perchlorates, where our DFT code's match a calculation with all the electrons."}, "notes": ["Sites are numbered by element in the order of the structure's list, and are given only where an element's atoms differ by 0.05 e or more.", "A Bader charge is not an oxidation state: in a salt it's usually smaller, and in an alloy it also counts how the atoms share the space.", "Our own script averages the atoms' charges, and gives any maximum of the density on a bond between two like atoms of a non-metal or metalloid to those atoms.", "The remaining notes are on the crystal's structure and ground state.", "In a crystal of molecules, the gap in r²SCAN+rVV10 was typically 35 to 45% narrower than by G₀W₀ in our tests."], "structure": {"cell": {"a": 6.915, "b": 7.055, "c": 13.742, "alpha": 92.94, "beta": 103.09, "gamma": 106.07}, "sites": [["C", "2i", 0.0303, 0.1687, 0.2533], ["C", "2i", 0.0275, 0.306, 0.8994], ["C", "2i", 0.0767, 0.7865, 0.9465], ["C", "2i", 0.1349, 0.2387, 0.1009], ["C", "2i", 0.1324, 0.759, 0.0512], ["C", "2i", 0.1857, 0.2134, 0.2035], ["C", "2i", 0.1738, 0.8504, 0.8004], ["C", "2i", 0.2048, 0.4306, 0.6252], ["C", "2i", 0.2171, 0.6823, 0.2485], ["C", "2i", 0.2381, 0.3296, 0.948], ["C", "2i", 0.2887, 0.2924, 0.0453], ["C", "2i", 0.2829, 0.0966, 0.5186], ["C", "2i", 0.3387, 0.7946, 0.1062], ["C", "2i", 0.3605, 0.4627, 0.5621], ["C", "2i", 0.3819, 0.7567, 0.2051], ["C", "2i", 0.3929, 0.3052, 0.5082], ["C", "2i", 0.4692, 0.6562, 0.5535], ["H", "2i", 0.0601, 0.1485, 0.3321], ["H", "2i", 0.1049, 0.405, 0.7658], ["H", "2i", 0.1508, 0.8395, 0.4402], ["H", "2i", 0.2365, 0.644, 0.3247], ["H", "2i", 0.2968, 0.8816, 0.7612], ["H", "2i", 0.3472, 0.2353, 0.2419], ["H", "2i", 0.3538, 0.3752, 0.9055], ["H", "2i", 0.4483, 0.3032, 0.0827], ["H", "2i", 0.4418, 0.7794, 0.593], ["H", "2i", 0.4617, 0.8549, 0.0696], ["H", "2i", 0.4611, 0.2197, 0.7502], ["O", "2i", 0.0162, 0.3648, 0.582], ["O", "2i", 0.2259, 0.0479, 0.5938], ["O", "2i", 0.2789, 0.4831, 0.7191], ["O", "2i", 0.2539, 0.9716, 0.4379], ["N", "2i", 0.0223, 0.6554, 0.1975], ["N", "2i", 0.2282, 0.8303, 0.8971]], "relaxed_in": "r²SCAN+rVV10", "starting_structure": "a measured one from the Crystallography Open Database"}, "values": {"mean_charges_e": {"C": 0.32, "H": 0.2, "O": -1.25, "N": -1.34}, "charges_of_unlike_sites_e": {"C1": -0.02, "C2": 0.47, "C3": 0.55, "C4": -0.02, "C5": 0.01, "C6": -0.04, "C7": 0.59, "C8": 1.78, "C9": 0.54, "C10": -0.02, "C11": -0.03, "C12": 1.69, "C13": -0.03, "C14": -0.01, "C15": 0.01, "C16": -0.02, "C17": -0.01, "H1": 0.13, "H2": 0.57, "H3": 0.67, "H4": 0.15, "H5": 0.08, "H6": 0.1, "H7": 0.09, "H8": 0.11, "H9": 0.09, "H10": 0.13, "H11": 0.14, "N1": -1.38, "N2": -1.3}, "mean_basin_volumes_Å3": {"C": 9.4, "H": 5.0, "O": 16.9, "N": 14.2}}, "ground_state": {"method": "r²SCAN+rVV10", "program": "our DFT code", "energy_above_hull_meV_per_atom": 205, "magnetic_order": "none"}, "notes_on_the_results": {"notes": ["The remaining notes are on the crystal's structure and ground state.", "Its volume ends 7% smaller than in the measured structure from which it began. The calculation leaves out thermal and zero-point expansion."]}, "run_times": {"this_property": ["Our DFT code, r²SCAN+rVV10 single point with Bader charges (68 atoms, 72 k-points): 81 s on 16 vCPUs (Intel Xeon)."]}}